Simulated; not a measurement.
{"title": "Cl* + H* → HCl(g), with both atoms from the first of two neighbouring top atoms that aren't dimerised (SiH–Cl and SiH–H) on otherwise H-covered Si(001)-2×1, strained by +3.0% in its plane", "sort": "recombinative desorption", "process": "epitaxy on Si from the vapour, or its doping, pretreatment or contamination", "equation": "Cl* + H* → HCl(g)", "surface": "H-covered Si(001)-2×1, strained by +3.0% in its plane: rows of dimers, of which one in eight is opened into two units like those of the dihydride. Each dangling bond bears H, except at the reacting site. The site is two neighbouring top atoms that aren't dimerised (Si and Si), of which the first bears Cl and the second H. Each also has an outer H. In this step both atoms leave the first. A later move of H from the second, which would give a monohydride dimer, wasn't sought. In the equation, * marks a group on the surface.", "series": [{"series": "recombinative desorption, as the site changes (reaction: Cl* + H* → HCl(g); crystal: Si; face: (001)-2×1; cover of the other sites: H; strain: strained by +3.0% in its plane)", "what_changes": "the site", "here": "with both atoms from the first of two neighbouring top atoms that aren't dimerised (SiH–Cl and SiH–H)"}, {"series": "recombinative desorption, as the strain changes (reaction: Cl* + H* → HCl(g); crystal: Si; face: (001)-2×1; cover of the other sites: H; with both atoms from the first of two neighbouring top atoms that aren't dimerised (SiH–Cl and SiH–H))", "what_changes": "the strain", "here": "strained by +3.0% in its plane"}, {"series": "recombinative desorption, as the reaction changes (crystal: Si; face: (001)-2×1; cover of the other sites: H; site: two neighbouring top atoms that aren't dimerised, of which only the first reacts; strain: strained by +3.0% in its plane)", "what_changes": "the reaction", "here": "Cl* + H* → HCl(g), with both atoms from the first of two neighbouring top atoms that aren't dimerised (SiH–Cl and SiH–H)"}], "method": {"slab": "The slab has 7 atomic layers, and was built, before its strain, at the bulk's r²SCAN+rVV10 lattice constants. Its lowest two layers are held, as is the underside's ending of H. The top's reconstruction and cover were chosen, and weren't tested against others. For this record DFT relaxed all but the 64 held atoms of the slab's 162 (Si₁₁₂H₄₉Cl), in a periodic cell of 15.84 by 15.84 Å at 90° (2.51 nm²) that is 25 Å high.", "dft": "Plane-wave PAW DFT in our DFT code, with a cutoff of 510 eV (around which the plane waves fade out), the single k-point (0.25, 0.25), Gaussian smearing of 0.02 eV and a dipole correction. Each gas is one molecule in a box, at the same cutoff. Structures were converged on r²SCAN+rVV10's own forces, to 0.03 eV/Å unless a doubt says otherwise, by our optimiser, in which a learned potential only chooses the next point. Each energy is then a single point with a search for lower electronic states, magnetic ones included. The values in HSE06-D3(BJ), rev-vdW-DF2, RPBE and ωB97M-V are such single points on r²SCAN+rVV10's structures, and not those methods' own minima or saddles. RPBE has no dispersion term, so can put a state that dispersion binds, as it does a large adsorbed molecule, far too high.", "search": "Paths were searched with the potential PET-MAD (PET-MAD-S 1.6, learned from r²SCAN without spin), with D3(BJ) added. From 1 choice of reacting atoms it relaxed 95 poses with the bonds half made, tried to climb from 1 of them to saddles, and drove the bonds from 10 other starts, and found 10 paths, repeats included. One of the lowest paths was then tried in DFT. Each saddle has a negative curvature in DFT, and was followed down on both sides. A lower path, or another reaction altogether, may exist.", "clusters": "A value “on a cluster” is the slab's in ωB97M-V, plus the named method's less ωB97M-V's on H11ClSi4, which is cut from each structure around the reacting atoms, with H on its 8 cut bonds. A gas is its own cluster. Those runs are our DFT code's, all-electron and scalar-relativistic, with the functionals in x2c-TZVPPall with added diffuse functions, and with no counterpoise correction. CCSD(T) is on restricted Hartree–Fock orbitals, with a frozen core and frozen natural orbitals, in x2c-TZVPPall, and MP2 adds the step to x2c-QZVPPall with diffuse functions, without extrapolating. Whatever the cluster leaves out, such as most of a molecule's binding by dispersion, stays the hybrid's. As a test of the cut, the change from r²SCAN+rVV10 to ωB97M-V in the barrier differs by 0.10 eV between cluster and slab, or 4% of that value.", "zero_point_terms": "They are harmonic, from the vibrations of 6 atoms at and around the reacting bonds, with all the others held. Each is for r²SCAN+rVV10's own states, and needn't suit a method whose value is between others.", "warnings": "The optimiser's points go through the program's interface for dynamics, which can warn of a trajectory's energy whenever the search jumps to an unrelated structure. A real change of electronic state at a given structure shows against its single point, and is then listed as a doubt."}, "known_errors": ["This sort of step missed our check against measurements. Against 6 measured barriers to the desorption of H₂ from Si, Ge and diamond, and of HCl and HBr from Ge, with zero-point terms added and the lowest of our mechanisms for each, r²SCAN+rVV10 was off by 0.33 eV on average (15% of their mean size), and too high in 4. On the same structures the error was 0.34 eV (15%) in HSE06-D3(BJ), 0.43 eV (19%) in rev-vdW-DF2, 0.49 eV (21%) in RPBE. Of 8 differences over 0.3 eV between those cases, r²SCAN+rVV10 had the right sign in 8, and was off by 0.63 eV (39%) on average. Most of the references rest on desorption peaks with an assumed prefactor, and are uncertain by about 15%. The largest misses, on diamond, are each for one mechanism. ", "In 94 random steps of this kind, a second search with two to four times the tries found a path more than 0.1 eV lower, or one with no barrier, in 6, where barriers averaged 1.0 eV. Six slower ones hadn't ended, and neither search can find a mechanism that wasn't among its routes.", "On our structures, mostly of non-metals, VASP's single points repeated 133 of r²SCAN+rVV10's barriers to 0.008 eV on average (1% of their mean size), and 159 reaction energies to 0.012 eV (1%). A finer k-mesh moved such values by under 0.01 eV on average (under 1%), and by 0.17 eV at most.", "Energies are electronic ones, extrapolated to no smearing, with no zero-point, thermal or entropy terms and no spin–orbit coupling. They hold for this slab and coverage, and the slab's size wasn't varied for this case."], "reacting_bonds": {"site_and_mechanism": "both atoms leave one Si atom", "bonds_to_form": ["H145–Cl162"], "bonds_to_break": ["Si11–H145"], "bonds_free_to_break_or_stay": ["Si11–Cl162"]}, "outcome": "One saddle was found on the path.", "values": [{"quantity": "barrier", "definition": "The energy of the saddle less that of the surface before the step.", "eV": {"r²SCAN+rVV10": 2.75, "CCSD(T) on a cluster": 3.0, "HSE06-D3(BJ)": 2.74, "rev-vdW-DF2": 2.49, "RPBE": 2.39, "ωB97M-V": 2.99}, "agreement": "The slab's 4 methods with dispersion span 0.50 eV, or 18% of r²SCAN+rVV10's value.", "zero_point_term_to_add_eV": {"r²SCAN+rVV10": -0.11}}, {"quantity": "reverse barrier", "definition": "The energy of the saddle less that of the path's end.", "eV": {"r²SCAN+rVV10": 0.49, "CCSD(T) on a cluster": 0.54, "HSE06-D3(BJ)": 0.53, "rev-vdW-DF2": 0.45, "RPBE": 0.45, "ωB97M-V": 0.54}, "agreement": "The slab's 4 methods with dispersion span 0.09 eV, or 18% of r²SCAN+rVV10's value.", "zero_point_term_to_add_eV": {"r²SCAN+rVV10": -0.02}}, {"quantity": "reaction energy", "definition": "The energy of the products apart less that of the surface before the step. It's negative where the step releases energy. The surface after was relaxed from this path's end, and may not be in its lowest form.", "eV": {"r²SCAN+rVV10": 2.57, "CCSD(T) on a cluster": 2.66, "HSE06-D3(BJ)": 2.54, "rev-vdW-DF2": 2.33, "RPBE": 1.97, "ωB97M-V": 2.67}, "agreement": "The slab's 4 methods with dispersion agree on the sign, and span 0.34 eV, or 13% of r²SCAN+rVV10's value. RPBE, without dispersion, has the same sign as r²SCAN+rVV10.", "zero_point_term_to_add_eV": {"r²SCAN+rVV10": -0.12}}, {"quantity": "reaction energy before anything leaves", "definition": "The energy of the path's end less that of the surface before the step.", "eV": {"r²SCAN+rVV10": 2.27, "CCSD(T) on a cluster": 2.46, "HSE06-D3(BJ)": 2.21, "rev-vdW-DF2": 2.05, "RPBE": 1.94, "ωB97M-V": 2.45}, "agreement": "The slab's 4 methods with dispersion agree on the sign, and span 0.40 eV, or 18% of r²SCAN+rVV10's value. RPBE, without dispersion, has the same sign as r²SCAN+rVV10.", "zero_point_term_to_add_eV": {"r²SCAN+rVV10": -0.09}}, {"quantity": "desorption energy of what leaves", "definition": "The energy of the products apart less that of the path's end. It includes the surface's relaxation afterwards, and no barrier to it was searched for.", "eV": {"r²SCAN+rVV10": 0.31, "CCSD(T) on a cluster": 0.2, "HSE06-D3(BJ)": 0.33, "rev-vdW-DF2": 0.28, "RPBE": 0.03, "ωB97M-V": 0.22}, "agreement": "The slab's 4 methods with dispersion agree on the sign, and span 0.11 eV, or 35% of r²SCAN+rVV10's value.", "zero_point_term_to_add_eV": {"r²SCAN+rVV10": -0.03}}], "rate_constants": {"about": "log₁₀ of rates in s⁻¹ over one saddle at one site, by harmonic transition-state theory. Each takes its method's energies, and r²SCAN+rVV10's quantum vibrations of the atoms that the zero-point terms cover, with those under 50 cm⁻¹ raised to that. The spread is that of the methods with dispersion. It isn't the whole error, since tunnelling, other paths, anharmonic motion and the other atoms' entropy are left out. None is given where a barrier is too low for the theory, or from a molecule that the method binds by under 3kT. They haven't been checked against measurements, and aren't rates of growth or etching.", "tables": [{"of": "From the surface before the step over the saddle.", "rates": [{"celsius": 400, "log10_per_second": {"r²SCAN+rVV10": -6.2, "CCSD(T) on a cluster": -8.1, "HSE06-D3(BJ)": -6.2, "rev-vdW-DF2": -4.3, "RPBE": -3.5, "ωB97M-V": -8.0}, "spread_in_decades": 3.8}, {"celsius": 600, "log10_per_second": {"r²SCAN+rVV10": -1.6, "CCSD(T) on a cluster": -3.0, "HSE06-D3(BJ)": -1.5, "rev-vdW-DF2": -0.1, "RPBE": 0.5, "ωB97M-V": -3.0}, "spread_in_decades": 2.9}, {"celsius": 800, "log10_per_second": {"r²SCAN+rVV10": 1.3, "CCSD(T) on a cluster": 0.1, "HSE06-D3(BJ)": 1.4, "rev-vdW-DF2": 2.5, "RPBE": 3.0, "ωB97M-V": 0.2}, "spread_in_decades": 2.4}, {"celsius": 1000, "log10_per_second": {"r²SCAN+rVV10": 3.3, "CCSD(T) on a cluster": 2.3, "HSE06-D3(BJ)": 3.3, "rev-vdW-DF2": 4.3, "RPBE": 4.7, "ωB97M-V": 2.3}, "spread_in_decades": 2.0}]}, {"of": "Backwards from the path's end over the saddle. The molecule can desorb instead, so this doesn't rank gases by how readily they react.", "rates": [{"celsius": 400, "log10_per_second": {"r²SCAN+rVV10": 9.1, "CCSD(T) on a cluster": null, "HSE06-D3(BJ)": 8.8, "rev-vdW-DF2": 9.4, "RPBE": null, "ωB97M-V": 8.7}}, {"celsius": 600, "log10_per_second": {"r²SCAN+rVV10": 9.9, "CCSD(T) on a cluster": null, "HSE06-D3(BJ)": 9.7, "rev-vdW-DF2": 10.2, "RPBE": null, "ωB97M-V": null}}, {"celsius": 800, "log10_per_second": {"r²SCAN+rVV10": 10.5, "CCSD(T) on a cluster": null, "HSE06-D3(BJ)": 10.2, "rev-vdW-DF2": null, "RPBE": null, "ωB97M-V": null}}]}]}, "states": {"about": "All of these are r²SCAN+rVV10's, unless a key names another method. An atom's number is its place in the cell, and a bonded neighbour is any atom within about 1.3 times the sum of the covalent radii, which at a saddle can be a mere contact. Energies count from the surface before the step, with any arriving gas far away. An imaginary wavenumber is from DFT's curvature along a direction that the optimiser's model gave, so its size is a lower limit. Stiff vibrations are the harmonic ones above 1300 cm⁻¹, of the atoms around the reacting bonds alone. Bader's charges are left out where their basins were doubtful, and on a slab with covalent bonds between like atoms, where their signs can mislead. Löwdin's are on another scale, and are too positive by the electrons that their orbitals miss, as their mean shows. A slab's gap and edges are those of the whole thin slab at its k-points, surface states and underside included, so they aren't the material's own. Those points omit Γ, so they can overstate even the slab's gap, and serve only to compare states. Where a molecule has no bound empty level, its LUMO is a state of its box. The dipole is the whole cell's, and is positive where its positive end is on top.", "in_order": [{"state": "the surface before the step", "is": "a minimum", "energy_eV": 0.0, "lengths_Å": {"H145–Cl162": 2.83, "Si11–H145": 1.49, "Si11–Cl162": 2.07}, "stiff_vibrations_per_cm": [2144, 2191], "bonded_neighbours_Å": {"Si11": "H145 1.49, Cl162 2.07, Si23 2.38, Si27 2.38", "H145": "Si11 1.49", "Cl162": "Si11 2.07"}, "loewdin_charges_e": {"Si11": 0.48, "H145": -0.09, "Cl162": -0.24, "mean of all atoms": 0.04}, "gap_eV": {"r²SCAN+rVV10": 1.66, "HSE06-D3(BJ)": 2.11}, "band_edges_from_the_vacuum_eV": {"r²SCAN+rVV10": {"highest_filled": -5.52, "lowest_empty": -3.87}, "HSE06-D3(BJ)": {"highest_filled": -5.77, "lowest_empty": -3.66}}, "dipole_e_Å": 0.02}, {"state": "the path's start", "is": "a minimum", "energy_eV": 0.0, "lengths_Å": {"H145–Cl162": 2.83, "Si11–H145": 1.49, "Si11–Cl162": 2.07}}, {"state": "the saddle", "is": "a saddle", "energy_eV": 2.75, "lengths_Å": {"H145–Cl162": 1.43, "Si11–H145": 1.83, "Si11–Cl162": 2.91}, "angles_deg": {"Si11–H145–Cl162": 126, "Si11–Cl162–H145": 31}, "imaginary_wavenumber_per_cm": 109, "stiff_vibrations_per_cm": [1360, 2165], "bonded_neighbours_Å": {"Si11": "H145 1.83, Si27 2.37, Si23 2.37", "H145": "Cl162 1.43, Si11 1.83", "Cl162": "H145 1.43"}, "loewdin_charges_e": {"Si11": 0.13, "H145": 0.17, "Cl162": -0.24, "mean of all atoms": 0.04}, "gap_eV": {"r²SCAN+rVV10": 1.3, "HSE06-D3(BJ)": 1.76}, "dipole_e_Å": -0.11}, {"state": "the path's end", "is": "a minimum", "energy_eV": 2.27, "lengths_Å": {"H145–Cl162": 1.34, "Si11–H145": 2.23, "Si11–Cl162": 3.49}, "stiff_vibrations_per_cm": [1676, 2146], "bonded_neighbours_Å": {"Si11": "H161 1.72, Si23 2.41, Si27 2.42", "H145": "Cl162 1.34", "Cl162": "H145 1.34"}, "loewdin_charges_e": {"Si11": 0.03, "H145": 0.2, "Cl162": -0.25, "mean of all atoms": 0.04}, "gap_eV": {"r²SCAN+rVV10": 1.44, "HSE06-D3(BJ)": 1.88}, "dipole_e_Å": -0.2, "other_bonds_since_the_reactants": "Si11–H161 formed"}, {"state": "the surface after the step", "is": "a minimum", "stiff_vibrations_per_cm": [1589], "bonded_neighbours_Å": {"Si11": "H161 1.73, Si27 2.43, Si23 2.43"}, "loewdin_charges_e": {"Si11": 0.02, "mean of all atoms": 0.04}, "gap_eV": {"r²SCAN+rVV10": 1.34, "HSE06-D3(BJ)": 1.78}, "band_edges_from_the_vacuum_eV": {"r²SCAN+rVV10": {"highest_filled": -5.17, "lowest_empty": -3.82}, "HSE06-D3(BJ)": {"highest_filled": -5.39, "lowest_empty": -3.61}}, "dipole_e_Å": 0.08, "other_bonds_since_the_reactants": "Si11–H161 formed"}, {"state": "the leaving gas", "is": "a molecule of HCl", "lengths_Å": {"H145–Cl162": 1.28}, "stiff_vibrations_per_cm": [2971], "bonded_neighbours_Å": {"H145": "Cl162 1.28", "Cl162": "H145 1.28"}, "loewdin_charges_e": {"H145": 0.28, "Cl162": -0.19, "mean of all atoms": 0.05}, "homo_lumo_gap_eV": {"r²SCAN+rVV10": 7.77, "HSE06-D3(BJ)": 8.29}}]}, "structures": {"about": "Positions in Å of the reacting groups and the atoms that hold them, with the vacuum along +z. The slab is periodic in its plane, so two bonded atoms may be printed a cell apart. The minima and saddles are r²SCAN+rVV10's.", "the path's start": "Si11 7.62 7.92 14.84; Si23 7.99 5.92 13.60; Si27 7.99 9.92 13.60; H145 6.14 7.92 15.06; H161 11.03 7.92 16.02; Cl162 8.40 7.92 16.76", "the saddle": "Si11 7.33 7.92 14.74; Si23 8.02 5.96 13.60; Si27 8.02 9.88 13.60; H145 7.20 7.94 16.56; H161 10.62 7.92 15.80; Cl162 8.31 7.95 17.47", "the path's end": "Si11 8.19 7.91 15.05; Si23 8.02 5.98 13.61; Si27 8.03 9.85 13.62; H145 8.79 8.76 17.02; H161 9.91 7.88 15.16; Cl162 9.53 9.51 17.84"}, "run_times": ["relaxations with the learned potential PET-MAD and D3(BJ) (162 atoms): 40 s on 8 vCPUs (AMD EPYC).", "search for the step's paths with the learned potential PET-MAD and D3(BJ) (162 atoms): 1,333 s on 16 vCPUs (AMD EPYC).", "r²SCAN+rVV10 relaxation in our DFT code, with the learned potential PET-MAD choosing the steps, 2 runs (160 to 162 atoms): 48 to 49 s each on 16 vCPUs (AMD EPYC).", "r²SCAN+rVV10 single point in our DFT code, with a search for lower electronic states, 6 runs (160 to 162 atoms): 93 to 800 s each on 16 vCPUs (AMD EPYC, Intel Xeon).", "r²SCAN+rVV10 search for saddles and their ends in our DFT code, with the learned potential PET-MAD choosing the steps (162 atoms): 516 s on 16 vCPUs (AMD EPYC).", "r²SCAN+rVV10 relaxation of a molecule in our DFT code, with the learned potential PET-MAD choosing the steps (2 atoms): 21 s on 8 vCPUs (Intel Xeon).", "r²SCAN+rVV10 single point of a molecule in our DFT code, with a search for lower electronic states (2 atoms): 23 s on 8 vCPUs (Intel Xeon).", "rev-vdW-DF2 single point of a molecule in our DFT code, with a search for lower electronic states (2 atoms): 11 s on 8 vCPUs (AMD EPYC).", "RPBE single point of a molecule in our DFT code, with a search for lower electronic states (2 atoms): 6 s on 8 vCPUs (AMD EPYC).", "HSE06-D3(BJ) single point of a molecule in our DFT code, with a search for lower electronic states (2 atoms): 10 s on 8 vCPUs (AMD EPYC).", "ωB97M-V single point of a molecule in our DFT code, with a search for lower electronic states (2 atoms): 29 s on 8 vCPUs (AMD EPYC).", "rev-vdW-DF2 single point in our DFT code, with a search for lower electronic states (162 atoms): 89 s on 16 vCPUs (AMD EPYC).", "RPBE single point in our DFT code, with a search for lower electronic states (162 atoms): 51 s on 16 vCPUs (AMD EPYC).", "HSE06-D3(BJ) single point in our DFT code, with a search for lower electronic states (162 atoms): 21 s on one H200.", "ωB97M-V single point in our DFT code, with a search for lower electronic states (162 atoms): 61 s on one H200.", "rev-vdW-DF2 single points on 3 structures in our DFT code, with a search for lower electronic states (162 atoms): 201 s on 16 vCPUs (AMD EPYC).", "RPBE single points on 3 structures in our DFT code, with a search for lower electronic states (162 atoms): 135 s on 16 vCPUs (AMD EPYC).", "HSE06-D3(BJ) single points on 3 structures in our DFT code, with a search for lower electronic states (162 atoms): 59 s on one H200.", "ωB97M-V single points on 3 structures in our DFT code, with a search for lower electronic states (162 atoms): 205 s on one H200.", "r²SCAN+rVV10 force constants by finite differences in our DFT code, 4 runs (160 to 162 atoms): 253 to 867 s each on 16 vCPUs (AMD EPYC, Intel Xeon).", "r²SCAN+rVV10 force constants by finite differences in our DFT code (2 atoms): 23 s on 8 vCPUs (AMD EPYC).", "single points of a molecule or a capped cluster in HSE06-D3(BJ), ωB97M-V, r²SCAN+rVV10, in a triple-zeta basis, in our DFT code, 5 runs (2 to 16 atoms): 3 to 12 s each on 8 vCPUs (AMD EPYC).", "CCSD(T) of a molecule or a capped cluster in a triple-zeta basis, with MP2 in a quadruple-zeta one, in our DFT code, 5 runs (2 to 16 atoms): 4 to 108 s each on 8 vCPUs (AMD EPYC)."]}